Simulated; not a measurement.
{"subject": "a clean grain boundary", "material": "TiO2 (rutile)", "boundary": "(411) twin boundary", "method": "Plane-wave PAW DFT in our DFT code, at 0 K, without vibrations or spin–orbit coupling. The cell is a periodic bicrystal of 186 atoms, with two equivalent boundaries about 17 Å apart. r²SCAN relaxed its atoms (to 0.01 eV/Å, from a shaken start in place of the program's test for saddles) and its third vector, with the other two held at r²SCAN's bulk lattice. The boundary's energy is the bicrystal's excess over the perfect crystal, on the same k-points in the plane. The work of separation is the energy to part one boundary into two faces in 2 times its repeat, so it has no plastic work and no larger reconstruction. The faces are as the cut leaves them, and may keep part of the boundary. r²SCAN relaxed the faces on a coarser mesh, and their energy is on one as fine as the bicrystal's. The values in HSE06 and PBEsol are single points on r²SCAN's structures, scaled evenly to each method's own bulk volume. The bicrystal's mesh has 7 k-points (5 in HSE06), a Gaussian smearing of 0.01 eV is extrapolated to none, and the smooth cutoff's middle is 540 eV in r²SCAN, 510 eV in HSE06 and 510 eV in PBEsol. The search for lower electronic states was on for these energies.", "search": "Potentials only proposed the structures. 3,873 trials, many with annealing, varied the grains' slide and the boundary's number of atoms, in one coincidence cell alone, at the crystal's own composition. Most ran on the learned potential NEP89, and the learned potential PET-MAD ranked the best. The first two searches, which were independent, did not end on the same energy. r²SCAN relaxed 3 candidates, and this is the lowest that ended soundly, or the simplest within 0.003 J/m² plus 0.7% of it. The cut is the weakest that the potential found among 103 flat and wavy ones.", "lab_check": "Too few measurements could be compared to pass or fail our energies of oxides' boundaries. The mean error of r²SCAN was 0.83 J/m² for 2 loosely measured polycrystals, MgO and Al₂O₃ (45% of their size). Two or three ordered boundaries stood for each.", "our_tests": "These are of samples from all our crystals. Of 62 boundaries searched again, about three times as long and from other seeds, 4 fell by 3 to 5% in energy and no other by over 1%. In 30, grains 1.7 times as thick changed the energy by 1.3% on average (at most 6.5%), and the excess volume by 0.03 Å (10% of its mean). Relaxing 13 again, with no symmetry and the program's own tolerances and test for saddles, left 12 within 0.5%, while one grain of the other transformed. On six, VASP's r²SCAN was within 3% of our DFT code's in the work of separation, and in the energy within 4%, or 0.003 J/m² for a twin of 0.02.", "doubts": ["Its work of separation is an upper bound, as a larger repeat or a further search may find a weaker cut.", "Some of these results are doubtful; see the notes after them."], "geometry": {"relation": "The upper grain is the lower one turned by 180° about the boundary's normal.", "disorientation_deg": 50, "lower_grain's_directions": {"x": "[01-1]"}, "r²SCAN_lattice_constants_A": [4.596, 4.596, 2.953], "in_series": ["twins by 180° about the boundary's normal"]}, "boundary_energy_J_m2": {"r²SCAN": 1.082, "HSE06": 1.047, "PBEsol": 0.945}, "r²SCAN_plain_faces": {"about": "r²SCAN relaxed the perfect crystal's slab, 14 Å thick or more and in its smallest repeat, at the flat cut on this plane that the potential found weakest. Where the grains' planes differ, it's the mean of their two slabs. Those faces may be polar, and then lie far above the reconstructed ones that a real crystal would have. The work to those faces is the work of that cleaving less the boundary's energy.", "work_of_cleaving_the_perfect_crystal_J_m2": 2.17, "work_of_separation_to_those_faces_J_m2": 1.09}, "r²SCAN_form": {"about": "A bond joins unlike atoms within 2.48 Å, so any between like atoms go uncounted. An atom is disturbed if its nearest shells, of twelve or more atoms, lie, as a root mean square, over a tenth of the shortest bond from their places in either grain. A hole's radius is the distance from its middle to the nearest nucleus. Counts are for one boundary.", "excess_volume_A3_per_A2": 0.43, "repeat_in_coincidence_cells": 1, "repeat's_area_A2": 59.8, "the_boundary's_plane_is": "no mirror or glide plane", "disturbed_atoms_per_nm2": 83.6, "net_bonds_missing_per_nm2": 5.0, "bonds_cut_in_separation_per_nm2": 15.0, "shortest_distances_A": {"bicrystal": {"O–O": 2.4, "O–Ti": 1.75, "Ti–Ti": 2.8}, "bulk": {"O–O": 2.54, "O–Ti": 1.95, "Ti–Ti": 2.95}}, "roomiest_hole's_radius_A": {"bicrystal": 2.29, "bulk": 1.82}}, "r²SCAN_sites": {"about": "The 12 most disturbed of the boundary's unlike sites, and then the bulk's.", "columns": ["element", "height_over_the_boundary_A", "in_each_repeat", "bonds", "shortest_bond_A", "mean_bond_A", "voronoi_volume_A3", "bader_charge_e"], "rows": [["Ti", -0.63, 1, 5, 1.8, 1.91, 8.8, 2.29], ["O", -0.3, 1, 2, 1.82, 1.82, 15.4, -1.07], ["Ti", 1.47, 1, 7, 1.87, 2.04, 7.8, 2.34], ["Ti", -2.74, 1, 5, 1.75, 1.9, 8.2, 2.27], ["O", 1.06, 1, 3, 1.87, 1.95, 10.8, -1.16], ["Ti", 1.46, 1, 5, 1.82, 1.91, 9.0, 2.32], ["O", -1.51, 1, 2, 1.75, 1.84, 15.2, -1.1], ["O", 0.49, 1, 2, 1.81, 1.83, 14.8, -1.1], ["O", 1.2, 1, 3, 1.95, 1.96, 12.8, -1.19], ["O", 1.36, 1, 3, 1.85, 1.98, 12.5, -1.18], ["O", 2.15, 1, 3, 1.8, 1.96, 12.0, -1.11], ["O", 1.85, 1, 3, 1.8, 1.99, 12.3, -1.13], ["Ti", "bulk", null, 6, 1.95, 1.96, 7.6, 2.38], ["O", "bulk", null, 3, 1.95, 1.96, 11.8, -1.19]]}, "band_edges_eV": {"about": "The bicrystal's levels are of its sampled k-points alone, which can miss their extremes by tenths of an eV, and a level within about 0.05 eV of an edge can't be told from it. The grains' edges are the perfect crystal's, aligned by the potentials at the atoms in their middles, and where the grains differ, the edge nearer to midgap is taken, and their offset alone narrows the cell's gap. A level beyond its edge, or a gap wider than the crystal's, comes from that sampling or the thin grains, and means only that no level was found in the gap there.", "r²SCAN": {"gap": 2.52, "the_perfect_crystal's_gap": 2.22, "highest_filled_level_over_the_valence_edge": -0.24, "lowest_empty_level_over_the_conduction_edge": 0.13, "upper_grain's_edges_over_the_lower's": 0.08}, "HSE06": {"gap": 3.66, "the_perfect_crystal's_gap": 3.41, "highest_filled_level_over_the_valence_edge": -0.26, "lowest_empty_level_over_the_conduction_edge": 0.1, "upper_grain's_edges_over_the_lower's": 0.1}, "PBEsol": {"gap": 2.17, "the_perfect_crystal's_gap": 1.86, "highest_filled_level_over_the_valence_edge": -0.23, "lowest_empty_level_over_the_conduction_edge": 0.14, "upper_grain's_edges_over_the_lower's": 0.06}}, "r²SCAN_other_forms": [{"repeat_in_coincidence_cells": 1, "boundary_energy_J_m2": 1.102, "excess_volume_A3_per_A2": 0.39}, {"repeat_in_coincidence_cells": 1, "boundary_energy_J_m2": 1.12, "excess_volume_A3_per_A2": 0.5}], "r²SCAN_structure": {"about": "The relaxed bicrystal, in Cartesian Å. One boundary lies at z = 16.59, and the other at about 0.", "cell": [[5.463, 0.0, 0.0], [-0.922, 10.949, 0.0], [-0.659, 5.365, 33.184]], "atoms": ["O 0.57 9.93 0.08", "O 4.73 3.21 0.28", "Ti 0.64 8.15 0.40", "Ti 4.70 5.09 0.45", "O 4.67 7.06 0.65", "O 1.95 2.88 0.73", "Ti 3.64 1.87 0.95", "O 3.08 9.11 1.28", "O 3.06 5.29 1.42", "Ti 3.02 7.22 1.66", "O 5.05 0.88 1.81", "O 0.34 5.04 2.02", "O 2.53 0.57 2.23", "O 1.24 7.54 2.26", "Ti 1.93 3.95 2.36", "Ti 3.14 10.35 2.52", "O 3.52 3.04 2.82", "O 4.11 7.30 3.17", "Ti 1.03 0.77 3.30", "O 0.80 2.73 3.36", "O -0.53 9.95 3.38", "Ti 0.40 6.27 3.52", "O 1.94 5.30 3.93", "O 2.56 9.57 4.12", "Ti 4.59 2.92 4.37", "O 4.66 5.03 4.47", "O 4.60 1.10 4.50", "Ti 4.28 8.53 4.65", "O 0.38 7.56 5.00", "O 1.92 0.85 5.01", "Ti 3.16 5.29 5.52", "O 3.07 3.36 5.56", "O 3.08 7.28 5.59", "Ti 2.58 10.73 5.65", "O 0.34 3.14 6.09", "O 4.18 9.77 6.10", "Ti 1.85 2.10 6.52", "O 1.45 9.52 6.60", "O 1.48 5.63 6.67", "Ti 1.54 7.53 6.70", "O 2.56 12.03 7.07", "O 4.22 5.39 7.18", "O -0.15 11.76 7.56", "Ti 0.32 4.37 7.58", "O -0.10 7.87 7.75", "Ti -0.11 9.78 7.76", "O 1.91 3.29 8.08", "O 2.64 7.65 8.28", "Ti 3.73 12.12 8.61", "O 4.64 3.08 8.62", "Ti 4.22 6.58 8.79", "O 3.77 10.13 8.80", "O 0.32 5.56 9.18", "O 1.06 9.87 9.29", "Ti 3.00 3.42 9.66", "O 3.06 5.32 9.69", "O 2.17 12.38 9.77", "Ti 2.69 8.85 9.85", "O -0.56 12.13 10.27", "O 4.20 7.81 10.28", "Ti 1.04 11.17 10.72", "O 1.46 3.67 10.78", "O 1.47 7.59 10.80", "Ti 1.38 5.66 10.85", "O 2.62 10.10 11.35", "O 4.16 3.38 11.37", "Ti 0.26 2.42 11.71", "O -0.06 9.85 11.87", "O -0.11 5.92 11.90", "Ti -0.05 8.03 12.00", "O 1.06 12.33 12.24", "O 2.60 5.64 12.44", "Ti 4.14 4.68 12.85", "O 4.15 11.95 12.99", "O 3.74 8.22 13.01", "Ti 3.51 10.18 13.07", "O 0.43 3.65 13.20", "O 1.03 7.91 13.55", "Ti 0.48 11.55 13.85", "Ti 2.61 7.00 14.01", "O 3.30 3.41 14.11", "O 2.01 10.38 14.14", "O 4.20 5.91 14.35", "O -0.51 10.07 14.56", "Ti 1.52 3.73 14.71", "O 1.48 5.66 14.95", "O 0.54 12.78 15.09", "Ti 0.90 9.08 15.41", "O 2.59 8.07 15.63", "O -0.13 3.89 15.71", "Ti -0.16 5.86 15.92", "Ti 3.90 2.80 15.96", "O -0.19 7.74 16.09", "O 3.05 11.97 16.29", "O 2.51 3.81 16.52", "O 3.69 5.98 16.98", "O 1.01 9.87 17.08", "Ti 3.55 7.88 17.38", "O 0.57 5.30 17.65", "O 3.76 9.77 17.79", "O 3.60 13.71 17.95", "Ti 3.42 11.71 18.05", "Ti 2.39 5.10 18.06", "O 2.26 7.22 18.45", "Ti 0.07 9.78 18.63", "O 1.70 3.26 18.74", "O -0.39 7.84 18.76", "O -0.36 11.61 18.90", "Ti -0.14 4.02 19.04", "O 2.23 11.73 19.46", "O 3.74 4.96 19.47", "Ti 0.96 7.35 19.98", "O 1.21 5.40 19.99", "O 1.24 9.27 20.03", "Ti 0.76 12.97 20.05", "O -0.92 13.83 20.55", "O 3.87 9.56 20.67", "O 1.84 14.05 21.14", "Ti 2.35 10.53 21.16", "O 2.71 7.06 21.17", "Ti 2.73 5.21 21.23", "O 0.71 11.59 21.57", "O -0.03 7.25 21.60", "Ti 3.89 8.36 22.05", "O 3.44 11.86 22.08", "Ti 3.39 13.80 22.20", "O 4.33 4.80 22.22", "O 2.31 9.37 22.63", "O 1.58 5.02 22.73", "Ti -0.35 11.55 23.09", "O -0.41 9.58 23.14", "Ti -0.01 6.08 23.27", "O -0.46 13.47 23.28", "O 3.91 7.11 23.70", "O 2.27 13.72 23.79", "O 1.18 7.34 24.16", "Ti 1.08 9.27 24.29", "Ti 0.64 14.77 24.30", "O 1.12 11.23 24.31", "O 0.04 4.87 24.73", "O 3.85 11.44 24.82", "O 2.76 5.08 25.24", "Ti 2.32 12.50 25.25", "Ti 2.81 7.05 25.26", "O 2.71 8.97 25.39", "O 0.69 13.54 25.77", "O -0.03 9.20 25.85", "O 3.42 13.79 26.27", "Ti 3.89 10.24 26.28", "O 4.29 6.73 26.41", "Ti 4.23 4.77 26.46", "O 2.31 11.30 26.82", "O 1.58 6.94 26.92", "O -0.45 11.51 27.33", "Ti -0.43 13.47 27.35", "O 0.44 4.46 27.47", "Ti 0.00 7.95 27.50", "O 3.92 9.06 27.95", "O 3.17 4.73 27.98", "Ti 1.15 11.10 28.32", "O 1.17 9.25 28.38", "Ti 1.53 5.78 28.39", "O 1.12 13.22 28.41", "O 0.01 6.75 28.88", "O 3.88 13.44 29.00", "Ti 2.20 14.30 29.50", "O 2.64 7.04 29.52", "O 2.67 10.91 29.56", "Ti 2.92 8.96 29.57", "O 0.14 11.35 30.08", "O 0.74 15.53 30.09", "Ti 4.03 12.29 30.51", "O 3.33 15.65 30.65", "O 4.27 8.48 30.79", "O 2.18 13.05 30.81", "Ti 3.82 6.53 30.93", "O 1.62 9.09 31.11", "Ti 1.50 11.22 31.49", "Ti -0.46 15.55 31.50", "O -0.64 13.56 31.60", "O 0.12 6.54 31.76", "O 3.31 11.02 31.90", "Ti 0.33 8.44 32.17", "O 2.87 6.45 32.47", "O 0.19 10.34 32.57", "O 1.37 12.50 33.03"]}, "notes_on_the_results": {"doubts": ["In our r²SCAN runs a stack of (101) twins, which is the α-PbO₂ structure, lies below rutile, so a boundary can gain by growing it.", "Few or none of the search's random starts led straight to this form, so a lower one may well exist.", "54% of the cell's atoms fit neither grain, so this is a wide layer, perhaps of another phase, whose energy needn't be a sharp boundary's and may depend on the cell."]}, "run_times": ["search for the boundary's low forms, on the learned potential NEP89 (in LAMMPS) and the learned potential PET-MAD, 4 runs: 1,785 to 2,506 s each on 16 vCPUs (AMD EPYC, Intel Xeon).", "r²SCAN relaxation of the bulk, in our DFT code (6 atoms): 9 s on 16 vCPUs (AMD EPYC).", "r²SCAN relaxation of one form of the boundary, with single points of it and of the perfect crystal, in our DFT code, 3 runs (180 to 186 atoms): 355 to 377 s each on 16 vCPUs (AMD EPYC, Intel Xeon).", "r²SCAN single points of the bicrystal and the perfect crystal, in our DFT code, 3 runs (180 to 186 atoms): 26 to 30 s each on one H100.", "search for the weakest cut, on the learned potential PET-MAD, 2 runs (186 to 372 atoms): 247 to 940 s each on 16 vCPUs (AMD EPYC, Intel Xeon).", "r²SCAN relaxation and single point of the cleaved cell, in our DFT code, 4 runs (84 to 372 atoms): 18 to 71 s each on one H100.", "HSE06 relaxation of the bulk, in our DFT code (6 atoms): 50 s on 16 vCPUs (AMD EPYC).", "HSE06 single points of the bicrystal and the perfect crystal, in our DFT code (186 atoms): 114 s on one H100.", "HSE06 single point of the cleaved cell, in our DFT code (372 atoms): 243 s on one H100.", "PBEsol relaxation of the bulk, in our DFT code (6 atoms): 7 s on 16 vCPUs (AMD EPYC).", "PBEsol single points of the bicrystal and the perfect crystal, in our DFT code (186 atoms): 16 s on one H100.", "PBEsol single point of the cleaved cell, in our DFT code (372 atoms): 26 s on one H100.", "search for the perfect crystal's weakest flat cut, on the learned potential PET-MAD (84 atoms): 194 s on 8 vCPUs (AMD EPYC)."]}